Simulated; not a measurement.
{"formula": "Mg2GeO4", "space_group": "Imma", "property": "point defect", "of": {"defect": "Al on Mg's site", "site": ["Mg", "4c", 0.25, 0.25, 0.25]}, "method": {"name": "HSE06 supercell at one k-point, with the atoms held where r²SCAN left them after a search in PBEsol, and corrected for its size", "program": "VASP 6.6.1, with our DFT code for the band gap and the permittivities, and pydefect 0.10.1 for the correction"}, "notes": ["Charges from +1 to −1 were calculated, in a supercell of 84 atoms whose images lie 10.2 Å apart. There, at one mean-value k-point, away from Γ, VASP relaxed twelve defect structures with PBEsol, and then, with r²SCAN, the best at each charge that the defect held. A relaxation stops, often at its first step in the second functional, once it is predicted to gain under 4 meV more in the first or 8 meV in the second, and that gain is counted. One that runs out of steps may have up to 50 meV left. The size correction (after Kumagai and Oba) uses a static permittivity of 7.1 to 12.8 by axis. Of two sites it is on the one that is lowest at a charge of +1, by 0.56 eV in PBEsol. Its other charges were started only there, and on another site its levels may differ.", "Only the nearest neighbours are listed, so longer bonds may be left out.", "The remaining notes are on the crystal's structure and ground state.", "The gap in r²SCAN is typically 20 to 30% too narrow, by our tests."], "caution": "Some of these results are doubtful; see the notes after them.", "structure": {"cell": {"a": 5.891, "b": 5.871, "c": 8.355}, "sites": [["Mg", "4c", 0.25, 0.25, 0.25], ["Mg", "4e", 0, 0.25, 0.6396], ["Ge", "4a", 0, 0, 0], ["O", "8h", 0, 0.0141, 0.2208], ["O", "8i", 0.2221, 0.25, 0.0007]], "relaxed_in": "r²SCAN", "starting_structure": "a guess, made by putting other elements into another crystal's structure, and relaxing or resizing it with learned potentials"}, "values": {"host_band_gap_eV": 4.93, "stable_charges": [1, 0], "further_charges_may_be_stable": true, "transition_levels": [{"charges": "+1/0", "above_valence_band_eV": 4.87, "below_conduction_band_eV": 0.06, "kind": "shallow donor"}]}, "ground_state": {"method": "r²SCAN", "program": "our DFT code", "energy_above_hull_meV_per_atom": 52, "magnetic_order": "none"}, "notes_on_the_results": {"notes": ["VASP then ran HSE06 on three of the defect's structures and on the perfect cell, with the atoms held. Those are the states that were stable in r²SCAN or might become so, and the hybrid hasn't tested any other charge. The valence-band top is the perfect cell's highest level, moved by r²SCAN's step from its k-point to the true top, and the gap of 4.9 eV is HSE06's by our DFT code.", "As the Fermi level rises through the gap, the defect's charge goes from +1 to 0. (+1/0) is shallow: no deeper state of its electron was found, and a hydrogen-like model with a calculated band mass of 0.34 free-electron masses binds it by roughly 0.057 eV. No negative state was found to be stable in the gap (but no starting structure put a second electron into the first one's distortion).", "Counting from the valence-band top, the study from r²SCAN's energies, in the same gap, has (+1/0) at 4.64 eV. That study's energy at a charge of 0 isn't plain r²SCAN's, whose self-interaction tends to spread a carrier. The trapped electron's energy is taken from its orbital, as calculated in the same structure without that carrier. Not all of that study's levels are settled.", "At a charge of +1, it has 6 O at 1.91 to 1.97 Å, where Mg had 6 O at 2.04 to 2.09 Å.", "At a charge of −1 the extra electrons spread widely from each of the search's usual starting structures that settled in PBEsol, whose conduction band lies too low. So four distorted starting structures were relaxed again at a k-point where that band lies 0.85 eV higher. The lowest structure that kept those electrons localised was relaxed in r²SCAN at the usual k-point, and kept them there too.", "A shallow level's depth isn't the hybrid's own, since the model takes its mass and permittivity from the study in r²SCAN. HSE06 often makes so wide a gap too narrow, by a few tenths of an eV or, in the widest, by over 2 eV, so levels may lie further from one edge or both than is given, and one just inside the true gap may be missed.", "The remaining notes are on the crystal's structure and ground state.", "The crystal lies 52 meV per atom above another structure of this formula, a measured one (COD 9010486) in space group Fd-3m."], "on_the_method": {"known_error": "Twenty donors' levels were 0.13 eV from measured ones on average, but the eight deeper than 0.1 eV were 0.3 off and the worst 1.2."}}, "run_times": {"this_property": ["Our DFT code, r²SCAN single point (14 atoms, 72 k-points): 4 s on 4 vCPUs (AMD EPYC).", "Our DFT code, HSE06 single point with band energies (14 atoms, 48 k-points, bands at 2 k-points): 36 s on 16 vCPUs (AMD EPYC).", "Our DFT code, r²SCAN single point with band energies (14 atoms, 5×5×5 k-mesh, bands at 4 k-points): 5 s on 4 vCPUs (AMD EPYC).", "Our DFT code, r²SCAN DFPT Γ-point phonons, permittivity and Born charges with their ground state (14 atoms, 72 k-points, further k-points of its own for the field's response): 20 s on 16 vCPUs (AMD EPYC).", "pydefect, finite-size charge corrections, 17 runs: 1 to 2 s each on 4 vCPUs, summing to 32 s.", "Its runs, timed or not, include those on the perfect crystal, and the semilocal search for the defect's structures."]}}